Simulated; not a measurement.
{"formula": "La2Mn2O3Se2", "space_group": "I4/mmm", "property": "electronic permittivity and Born charges", "method": {"name": "HSE06 perturbation theory, with the ions held, on the structure from r²SCAN, in its magnetic order", "program": "dft", "known_error": "In our tests of HSE06 on 15 magnetic insulators, beside four in which it gave no value or didn't finish, the electronic permittivity was typically 6% from the measured one, and no crystal's mean error was much over 10%, except in two compounds of Eu, whose values were 20 and 51% too high."}, "notes": ["The indices and the reflectance, at normal incidence, hold well below the gap and above the vibrations, and the polarisability is by Clausius and Mossotti's relation. A single permittivity is a mean over directions, and the single index and the reflectance follow from the mean electronic permittivity. The principal indices are listed lowest first, and the birefringence is their spread.", "Tensors have x along a and y in the plane of a and b, and a Born tensor is that of the atom at its site's listed position, with a row for each direction of the field. An element's sites are numbered in the structure's order.", "The structure's stability wasn't tested in HSE06.", "The remaining notes are on the crystal's structure and ground state.", "r²SCAN can choose the wrong magnetic order, or give one to a crystal that really has none."], "caution": "Some of these results are doubtful; see the notes after them.", "structure": {"cell": {"a": 4.11, "c": 19.157}, "sites": [["La", "4e", 0, 0, 0.1867], ["Mn", "4c", 0, 0.5, 0], ["O", "2a", 0, 0, 0], ["O", "4d", 0, 0.5, 0.25], ["Se", "4e", 0, 0, 0.4011]], "relaxed_in": "r²SCAN", "starting_structure": "a calculated one from the Materials Project"}, "values": {"electronic_permittivity": 5.88, "refractive_index": 2.42, "principal_refractive_indices": [2.36, 2.456, 2.456], "birefringence": 0.096, "reflectance_below_the_gap": 0.173, "electronic_polarisability_Å3_per_formula_unit": 23.9, "electronic_permittivity_tensor": [[6.03, 0, 0], [0, 6.03, 0], [0, 0, 5.57]], "born_charges_e": [{"site": "La", "mean": 4.44, "tensor": [[4.45, 0, 0], [0, 4.45, 0], [0, 0, 4.42]]}, {"site": "Mn", "mean": 2.51, "tensor": [[2.91, 0, 0], [0, 2.71, 0], [0, 0, 1.91]]}, {"site": "O1", "mean": -2.76, "tensor": [[-3.38, 0, 0], [0, -3.38, 0], [0, 0, -1.52]]}, {"site": "O2", "mean": -3.13, "tensor": [[-3.06, 0, 0], [0, -3.06, 0], [0, 0, -3.26]]}, {"site": "Se", "mean": -2.44, "tensor": [[-2.51, 0, 0], [0, -2.51, 0], [0, 0, -2.31]]}]}, "ground_state": {"method": "r²SCAN", "program": "dft", "energy_above_hull_meV_per_atom": 0, "magnetic_order": "antiferromagnetic"}, "notes_on_the_results": {"notes": ["Where the gap without exact exchange is narrow or closed, as it is here, HSE06's electronic permittivity can be far off.", "The remaining notes are on the crystal's structure and ground state.", "Without a U, the gap in r²SCAN of a compound with moments on an open d shell can be several times too narrow."]}, "run_times": {"this_property": ["HSE06 single point (18 atoms, 25 k-points, spin-polarised): 1.7 min on 16 vCPUs (AMD EPYC).", "HSE06 DFPT permittivity and Born charges with their ground state, 2 runs (18 atoms, spin-polarised): 18 min (50 k-points) and 20 min (25 k-points) on 32 vCPUs.", "PBEsol+U single point, 2 runs (18 atoms, spin-polarised): 16 s (32 k-points) and 35 s (128 k-points) on 4 vCPUs (AMD EPYC).", "PBEsol+U single point with band energies (18 atoms, 128 k-points, bands at 43 k-points, spin-polarised): 15 s on 16 vCPUs (AMD EPYC).", "PBEsol+U single point with band energies, 2 runs (18 atoms, 128 k-points, spin-polarised): 44 s (bands at 13 k-points) and 44 s (bands at 10 k-points) on 4 vCPUs (AMD EPYC).", "PBEsol+U DFPT permittivity and Born charges with their ground state, 2 runs (18 atoms, spin-polarised): 1.9 min (25 k-points) and 3.2 min (50 k-points, 6×6×6 k-mesh for the field's response in a reduced basis) on 16 vCPUs.", "Together these used 22 vCPU-hours."]}}